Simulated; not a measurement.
{"series": "Ions by the loss of X from Ni(O)X, in the gas", "what_changes": "the ligand X", "about": "These values are gathered from the members' own records, and the series may have further members that aren't given here. A pair of members is compared in the methods that have both. The methods disagree on it if two put it in opposite orders, each by more than any stated margin, and it's otherwise too close to tell if one is within that margin. Signs are counted likewise. A percentage is null where the mean size is within the margin. Agreement between methods doesn't show that they're right.", "quantities": [{"quantity": "the threshold at 0 K of dissociative attachment, with the electron on what is lost, in eV", "methods_and_checks": ["A threshold is the least energy that an electron has to bring for the parts at rest, with no barrier or resonance calculated, and a negative one means that the step gives out energy. Single points in PySCF, in a triple-zeta basis with diffuse functions (quadruple zeta for CCSD(T)), on ωB97X-D3(BJ) structures, with a shared spin–orbit shift and, unless the value is vertical, zero-point energy. A member may never have been made. Each ion has the lowest form that any start reached. Other isomers weren't searched for, and may lie lower. Thresholds of attachment aren't checked against measurements."], "members": [{"member": "e⁻ + Ni(O)H → NiO + H⁻ (X = H)", "note": "The methods disagree on the spin of Ni(O)H: the doublet is lower in r²SCAN-D4, by up to 0.20 eV. The relaxed Ni(O)H is taken as the quartet in every method. In the reference determinant of B2GP-PLYP-D3(BJ), NiO is a mixture of spins (⟨S²⟩ is 2.47, against 2.00 for a pure triplet), which makes B2GP-PLYP-D3(BJ) less sure.", "ωB97M-V": 1.41, "PBE0-D3(BJ)": 1.51, "r²SCAN-D4": 1.37, "B2GP-PLYP-D3(BJ)": 1.88, "CCSD(T)": 1.08}, {"member": "e⁻ + NiOF → NiO + F⁻ (X = F)", "note": "The double hybrid lies 0.81 eV outside the other functionals' range for this value. Either side may be wrong, as where one determinant describes a species badly. In the reference determinant of B2GP-PLYP-D3(BJ), NiO is a mixture of spins (⟨S²⟩ is 2.47, against 2.00 for a pure triplet), which makes B2GP-PLYP-D3(BJ) less sure.", "ωB97M-V": 1.17, "PBE0-D3(BJ)": 1.32, "r²SCAN-D4": 1.43, "B2GP-PLYP-D3(BJ)": 2.24, "CCSD(T)": 1.22}, {"member": "e⁻ + NiOCl → NiO + Cl⁻ (X = Cl)", "note": "In the reference determinant of B2GP-PLYP-D3(BJ), NiO is a mixture of spins (⟨S²⟩ is 2.47, against 2.00 for a pure triplet), which makes B2GP-PLYP-D3(BJ) less sure.", "ωB97M-V": 0.0, "PBE0-D3(BJ)": 0.16, "r²SCAN-D4": 0.2, "B2GP-PLYP-D3(BJ)": 0.26, "CCSD(T)": 0.02}, {"member": "e⁻ + NiOBr → NiO + Br⁻ (X = Br)", "note": "In the reference determinant of B2GP-PLYP-D3(BJ), NiO is a mixture of spins (⟨S²⟩ is 2.47, against 2.00 for a pure triplet), which makes B2GP-PLYP-D3(BJ) less sure.", "ωB97M-V": -0.3, "PBE0-D3(BJ)": -0.14, "r²SCAN-D4": -0.11, "B2GP-PLYP-D3(BJ)": -0.02, "CCSD(T)": -0.5}, {"member": "e⁻ + NiOI → NiO + I⁻ (X = I)", "note": "In the reference determinant of B2GP-PLYP-D3(BJ), NiO is a mixture of spins (⟨S²⟩ is 2.47, against 2.00 for a pure triplet), which makes B2GP-PLYP-D3(BJ) less sure.", "ωB97M-V": -0.66, "PBE0-D3(BJ)": -0.48, "r²SCAN-D4": -0.44, "B2GP-PLYP-D3(BJ)": -0.34, "CCSD(T)": -0.87}, {"member": "e⁻ + NiO(OH) → NiO + OH⁻ (X = OH, hydroxo)", "note": "In the reference determinant of B2GP-PLYP-D3(BJ), NiO is a mixture of spins (⟨S²⟩ is 2.47, against 2.00 for a pure triplet), which makes B2GP-PLYP-D3(BJ) less sure.", "ωB97M-V": 1.78, "PBE0-D3(BJ)": 1.92, "r²SCAN-D4": 1.92, "B2GP-PLYP-D3(BJ)": 2.04, "CCSD(T)": 1.52}], "agreement": {"margin": 0.05, "all methods": {"on_each_member's_sign": {"agree": 4, "disagree": 0, "too_close_to_tell": 2}, "on_each_pair's_order": {"agree": 13, "disagree": 2}}, "PBE0-D3(BJ) against ωB97M-V": {"on_each_member's_sign": {"agree": 5, "disagree": 0, "too_close_to_tell": 1}, "on_each_pair's_order": {"agree": 15, "disagree": 0}, "mean_difference": 0.148, "mean_absolute_difference_as_percent_of_the_mean_size": 16.7, "mean_absolute_difference_in_changes_between_members_as_percent_of_their_mean_size": 2.5}, "r²SCAN-D4 against ωB97M-V": {"on_each_member's_sign": {"agree": 5, "disagree": 0, "too_close_to_tell": 1}, "on_each_pair's_order": {"agree": 14, "disagree": 1}, "mean_difference": 0.162, "mean_absolute_difference_as_percent_of_the_mean_size": 19.7, "mean_absolute_difference_in_changes_between_members_as_percent_of_their_mean_size": 9.5}, "B2GP-PLYP-D3(BJ) against ωB97M-V": {"on_each_member's_sign": {"agree": 4, "disagree": 0, "too_close_to_tell": 2}, "on_each_pair's_order": {"agree": 13, "disagree": 2}, "mean_difference": 0.443, "mean_absolute_difference_as_percent_of_the_mean_size": 50.0, "mean_absolute_difference_in_changes_between_members_as_percent_of_their_mean_size": 25.5}, "CCSD(T) against ωB97M-V": {"on_each_member's_sign": {"agree": 5, "disagree": 0, "too_close_to_tell": 1}, "on_each_pair's_order": {"agree": 14, "disagree": 1}, "mean_difference": -0.155, "mean_absolute_difference_as_percent_of_the_mean_size": 20.1, "mean_absolute_difference_in_changes_between_members_as_percent_of_their_mean_size": 14.9}}}, {"quantity": "the threshold at 0 K of dissociative ionisation, in eV", "methods_and_checks": ["A threshold is the least energy that an electron has to bring for the parts at rest, with no barrier or resonance calculated, and a negative one means that the step gives out energy. Single points in PySCF, in a triple-zeta basis with diffuse functions (quadruple zeta for CCSD(T)), on ωB97X-D3(BJ) structures, with a shared spin–orbit shift and, unless the value is vertical, zero-point energy. A member may never have been made. Each ion has the lowest form that any start reached. Other isomers weren't searched for, and may lie lower. The check that follows covers only the members that are marked as within it. On 16 measured thresholds of dissociative ionisation (of halomethanes, three hydrides and three carbonyls), ωB97M-V is off by a mean of 0.25 eV (2.1%), which passes the limit of 3% that was set beforehand, as do its trends."], "members": [{"member": "e⁻ + Ni(O)H → NiO⁺ + H + 2 e⁻ (X = H)", "note": "The methods disagree on the spin of Ni(O)H: the doublet is lower in r²SCAN-D4, by up to 0.20 eV. The relaxed Ni(O)H is taken as the quartet in every method.", "ωB97M-V": 11.25, "PBE0-D3(BJ)": 11.18, "r²SCAN-D4": 11.33, "B2GP-PLYP-D3(BJ)": 10.76, "CCSD(T)": 10.99}, {"member": "e⁻ + NiOF → NiO⁺ + F + 2 e⁻ (X = F)", "ωB97M-V": 13.59, "PBE0-D3(BJ)": 13.62, "r²SCAN-D4": 13.99, "B2GP-PLYP-D3(BJ)": 13.96, "CCSD(T)": 13.76}, {"member": "e⁻ + NiOCl → NiO⁺ + Cl + 2 e⁻ (X = Cl)", "ωB97M-V": 12.67, "PBE0-D3(BJ)": 12.76, "r²SCAN-D4": 13.05, "B2GP-PLYP-D3(BJ)": 12.14, "CCSD(T)": 12.74}, {"member": "e⁻ + NiOBr → NiO⁺ + Br + 2 e⁻ (X = Br)", "ωB97M-V": 12.01, "PBE0-D3(BJ)": 12.2, "r²SCAN-D4": 12.5, "B2GP-PLYP-D3(BJ)": 11.58, "CCSD(T)": 11.95}, {"member": "e⁻ + NiOI → NiO⁺ + I + 2 e⁻ (X = I)", "ωB97M-V": 11.35, "PBE0-D3(BJ)": 11.57, "r²SCAN-D4": 11.84, "B2GP-PLYP-D3(BJ)": 10.94, "CCSD(T)": 11.26}, {"member": "e⁻ + NiO(OH) → NiO⁺ + OH + 2 e⁻ (X = OH, hydroxo)", "ωB97M-V": 12.57, "PBE0-D3(BJ)": 12.58, "r²SCAN-D4": 12.82, "B2GP-PLYP-D3(BJ)": 12.15, "CCSD(T)": 12.49}], "agreement": {"margin": 0.05, "all methods": {"on_each_member's_sign": {"agree": 6, "disagree": 0}, "on_each_pair's_order": {"agree": 14, "disagree": 0, "too_close_to_tell": 1}}, "PBE0-D3(BJ) against ωB97M-V": {"on_each_member's_sign": {"agree": 6, "disagree": 0}, "on_each_pair's_order": {"agree": 15, "disagree": 0}, "mean_difference": 0.0783, "mean_absolute_difference_as_percent_of_the_mean_size": 0.8, "mean_absolute_difference_in_changes_between_members_as_percent_of_their_mean_size": 12.6}, "r²SCAN-D4 against ωB97M-V": {"on_each_member's_sign": {"agree": 6, "disagree": 0}, "on_each_pair's_order": {"agree": 15, "disagree": 0}, "mean_difference": 0.348, "mean_absolute_difference_as_percent_of_the_mean_size": 2.8, "mean_absolute_difference_in_changes_between_members_as_percent_of_their_mean_size": 17.2}, "B2GP-PLYP-D3(BJ) against ωB97M-V": {"on_each_member's_sign": {"agree": 6, "disagree": 0}, "on_each_pair's_order": {"agree": 14, "disagree": 0, "too_close_to_tell": 1}, "mean_difference": -0.318, "mean_absolute_difference_as_percent_of_the_mean_size": 3.6, "mean_absolute_difference_in_changes_between_members_as_percent_of_their_mean_size": 29.3}, "CCSD(T) against ωB97M-V": {"on_each_member's_sign": {"agree": 6, "disagree": 0}, "on_each_pair's_order": {"agree": 15, "disagree": 0}, "mean_difference": -0.0417, "mean_absolute_difference_as_percent_of_the_mean_size": 1.0, "mean_absolute_difference_in_changes_between_members_as_percent_of_their_mean_size": 16.3}}}, {"quantity": "the threshold at 0 K of dissociative attachment, with the electron on what remains, in eV", "methods_and_checks": ["A threshold is the least energy that an electron has to bring for the parts at rest, with no barrier or resonance calculated, and a negative one means that the step gives out energy. Single points in PySCF, in a triple-zeta basis with diffuse functions (quadruple zeta for CCSD(T)), on ωB97X-D3(BJ) structures, with a shared spin–orbit shift and, unless the value is vertical, zero-point energy. A member may never have been made. Each ion has the lowest form that any start reached. Other isomers weren't searched for, and may lie lower. Thresholds of attachment aren't checked against measurements."], "members": [{"member": "e⁻ + Ni(O)H → NiO⁻ + H (X = H)", "note": "The methods disagree on the spin of Ni(O)H: the doublet is lower in r²SCAN-D4, by up to 0.20 eV. The relaxed Ni(O)H is taken as the quartet in every method. ωB97M-V is 0.42 eV from CCSD(T) for this value, so the main value is unsure. Its own record has more doubts.", "ωB97M-V": 0.79, "PBE0-D3(BJ)": 0.63, "r²SCAN-D4": 0.57, "B2GP-PLYP-D3(BJ)": 0.42, "CCSD(T)": 0.37}, {"member": "e⁻ + NiOF → NiO⁻ + F (X = F)", "note": "The doublet of NiO⁻ lies too close to its quartet to be sure of its spin.", "ωB97M-V": 3.13, "PBE0-D3(BJ)": 3.08, "r²SCAN-D4": 3.23, "B2GP-PLYP-D3(BJ)": 3.62, "CCSD(T)": 3.14}, {"member": "e⁻ + NiOCl → NiO⁻ + Cl (X = Cl)", "note": "The doublet of NiO⁻ lies too close to its quartet to be sure of its spin.", "ωB97M-V": 2.21, "PBE0-D3(BJ)": 2.22, "r²SCAN-D4": 2.29, "B2GP-PLYP-D3(BJ)": 1.8, "CCSD(T)": 2.12}, {"member": "e⁻ + NiOBr → NiO⁻ + Br (X = Br)", "note": "The doublet of NiO⁻ lies too close to its quartet to be sure of its spin.", "ωB97M-V": 1.56, "PBE0-D3(BJ)": 1.66, "r²SCAN-D4": 1.74, "B2GP-PLYP-D3(BJ)": 1.24, "CCSD(T)": 1.34}, {"member": "e⁻ + NiOI → NiO⁻ + I (X = I)", "note": "The doublet of NiO⁻ lies too close to its quartet to be sure of its spin.", "ωB97M-V": 0.89, "PBE0-D3(BJ)": 1.03, "r²SCAN-D4": 1.08, "B2GP-PLYP-D3(BJ)": 0.6, "CCSD(T)": 0.65}, {"member": "e⁻ + NiO(OH) → NiO⁻ + OH (X = OH, hydroxo)", "note": "The doublet of NiO⁻ lies too close to its quartet to be sure of its spin.", "ωB97M-V": 2.11, "PBE0-D3(BJ)": 2.04, "r²SCAN-D4": 2.06, "B2GP-PLYP-D3(BJ)": 1.81, "CCSD(T)": 1.88}], "agreement": {"margin": 0.05, "all methods": {"on_each_member's_sign": {"agree": 6, "disagree": 0}, "on_each_pair's_order": {"agree": 14, "disagree": 0, "too_close_to_tell": 1}}, "PBE0-D3(BJ) against ωB97M-V": {"on_each_member's_sign": {"agree": 6, "disagree": 0}, "on_each_pair's_order": {"agree": 15, "disagree": 0}, "mean_difference": -0.005, "mean_absolute_difference_as_percent_of_the_mean_size": 5.0, "mean_absolute_difference_in_changes_between_members_as_percent_of_their_mean_size": 12.8}, "r²SCAN-D4 against ωB97M-V": {"on_each_member's_sign": {"agree": 6, "disagree": 0}, "on_each_pair's_order": {"agree": 15, "disagree": 0}, "mean_difference": 0.0467, "mean_absolute_difference_as_percent_of_the_mean_size": 7.7, "mean_absolute_difference_in_changes_between_members_as_percent_of_their_mean_size": 17.0}, "B2GP-PLYP-D3(BJ) against ωB97M-V": {"on_each_member's_sign": {"agree": 6, "disagree": 0}, "on_each_pair's_order": {"agree": 14, "disagree": 0, "too_close_to_tell": 1}, "mean_difference": -0.2, "mean_absolute_difference_as_percent_of_the_mean_size": 20.4, "mean_absolute_difference_in_changes_between_members_as_percent_of_their_mean_size": 29.4}, "CCSD(T) against ωB97M-V": {"on_each_member's_sign": {"agree": 6, "disagree": 0}, "on_each_pair's_order": {"agree": 15, "disagree": 0}, "mean_difference": -0.198, "mean_absolute_difference_as_percent_of_the_mean_size": 11.3, "mean_absolute_difference_in_changes_between_members_as_percent_of_their_mean_size": 16.1}}}]}